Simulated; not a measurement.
{"material": "R-3c Ti₂O₃(0001) on Fm-3m YSb(100)", "family": "joints between two conductors", "design": {"substrate": "YSb", "film": "Ti2O3", "fit": 1}, "method": "One abrupt interface between two stoichiometric slabs in vacuum, at 0 K, with the film strained to the substrate. Indices are on the axes of each space group's standard setting. Each crystal was relaxed beforehand in r²SCAN+rVV10 in VASP. The learned potential PET-MAD ranked its faces and endings, and with D3 chose the arrangement, and but for magnetic metals and some other magnets set the film's thinning and inner displacements and each slab's far face, which DFT holds as they are. r²SCAN+rVV10 in our DFT code (PAW, 480 eV, dipole correction) relaxed up to 6 Å on each side of the interface, and the same atoms of each slab alone, for up to three pairs of endings. The values are those of the pair with the highest work of separation less the cost of its two cuts, which is the potential's less what the bare slabs gain in DFT.", "check_against_measurements": {"summary": "The works were compared with published values for 30 pairs. The 6 pairs of solid elements, whose values rest on estimated surface energies, were 0.27 J/m² off (root mean square), but the 24 of a metal on a carbide, nitride or boride, mostly measured as liquid drops and then raised by 28% (the median by which the solid metals' calculated surface energies exceed their liquids' measured surface tensions), were 1.3 J/m² too high on average, and their differences hardly beat predicting none (1.15 against 1.26 J/m²). The work functions of 41 faces, nearly all of elements, were 0.31 eV off, and 0.11 eV too low on average. Works between other compounds, and the distance, are unchecked. About a fifth of the library was added after this comparison: most of its magnets, ordered alloys and semimetals, every crystal of over 24 atoms, and those with Pr, Nd or a noble gas.", "properties": {"work of separation": {"bar": "missed, with an error in a change of 1.18 J/m², against a bar of 0.45 and 1.44 for predicting no change", "least_change_taken_as_resolved": "1.45 J/m²"}, "contact potential": {"bar": "missed, with an error in a change of 0.41 eV, against a bar of 0.30 and 0.82 for predicting no change", "least_change_taken_as_resolved": "0.45 eV"}}}, "warnings": ["Nothing tests how far the two crystals would react in time, or whether this interface could be grown. Other faces, endings or oxygen contents can give very different values."], "caution": "Some of these results are doubtful; see the notes after them.", "substrate": {"formula": "YSb", "space_group": "Fm-3m", "lattice_lengths_A": [6.192, 6.192, 6.192], "face": "(100)", "cells_in_the_ending": 1, "outer_planes_before_relaxing": "YSb, YSb at 3.1 Å", "on_the_relaxed_bare_face": "each element's outermost atom lies at a depth of 0.0 Å for Sb and 0.2 Å for Y", "bare_work_function_eV": 4.08}, "film": {"formula": "Ti2O3", "space_group": "R-3c", "lattice_lengths_A": [5.09, 5.09, 13.769], "face": "(0001)", "cells_in_the_ending": 1, "outer_planes_before_relaxing": "Ti, O₃ at 1.0 Å, Ti at 2.0 Å, Ti at 2.3 Å", "on_the_relaxed_bare_face": "each element's outermost atom lies at a depth of 0.0 Å for Ti and 0.4 Å for O", "note": "The lattice lengths are the unstrained crystal's, and the bare levels the strained film's.", "bare_work_function_eV": 3.66}, "fit": "5 cells of Ti₂O₃(0001) on 6 of YSb(100), with [10-10] along [011], in 115.0 Å² and 198 atoms; the film is strained by +3.2% and −0.7% in the plane and −1.4% along its normal", "values": {"work_of_separation_J_per_m2": 1.16, "shortest_distance_across_A": 2.56, "contact_potential_eV": -0.42}, "standard_errors": {}, "definitions": {"work_of_separation_J_per_m2": "The energy to part the interface into two relaxed slabs, with the film still strained.", "shortest_distance_across_A": "The shortest distance between an atom of the substrate and one of the film.", "contact_potential_eV": "The film's work function less the substrate's, on the bare faces that join."}, "search": ["the learned potential PET-MAD, with D3's dispersion, relaxed 32 placings, and has a work of separation of 1.14 J/m² for this one", "YSb ends, before relaxing and in one cell of its face, in YSb, YSb at 3.1 Å", "Ti₂O₃ ends, before relaxing and in one cell of its face, in Ti, O₃ at 1.0 Å, Ti at 2.0 Å, Ti at 2.3 Å"], "other_endings": [], "bonding": "shortest distance across 2.56 Å (O–Y, the film's atom first); contacts within 1.17 times their covalent radii and 0.7 Å of both atoms' shortest: O–Y 3.5 per nm² at 2.56–2.87 Å, Ti–Sb 5.2 per nm² at 2.63–3.08 Å, Ti–Y 2.6 per nm² at 3.23–3.36 Å", "structure": {"cell_A": [[-8.757, 0.0, 0.0], [-4.379, -13.136, 0.0], [0.0, 0.0, 38.4]], "symbols": "Y Sb Y Sb Y Sb Y Sb Y Sb Y Sb Y Sb Y Sb Y Sb Y Sb Y Sb Y Sb Y Sb Y Sb Y Sb Y Sb Y Sb Y Sb Y Sb Y Sb Y Sb Y Sb Y Sb Y Sb Ti O O O Ti Ti O O O Ti Ti O O O Ti Ti O O O Ti Ti O O O Ti Ti O O O Ti Ti O O O Ti Ti O O O Ti Ti O O O Ti Ti O O O Ti Ti O O O Ti Ti O O O Ti Ti O O O Ti Ti O O O Ti Ti O O O Ti Ti O O O Ti Ti O O O Ti Ti O O O Ti Ti O O O Ti Ti O O O Ti Ti O O O Ti Ti O O O Ti Ti O O O Ti Ti O O O Ti Ti O O O Ti Ti O O O Ti Ti O O O Ti Ti O O O Ti Ti O O O Ti Ti O O O Ti", "substrate_atoms": 48, "positions_from_the_learned_potential_A": [[-6.57, -6.56, 7.43], [-8.76, -8.75, 7.18], [-8.76, -8.75, 10.34], [-6.57, -6.56, 10.42], [-6.57, -6.59, 13.5], [-8.75, -8.76, 13.61], [-8.74, -8.76, 16.93], [-6.58, -6.57, 16.63], [-6.57, -2.18, 7.43], [-8.76, -4.37, 7.18], [-8.76, -4.37, 10.34], [-6.57, -2.18, 10.42], [-6.56, -2.25, 13.4], [-8.75, -4.38, 13.57], [-8.71, -4.23, 16.78], [-6.55, -2.12, 16.44], [-2.19, -6.56, 7.43], [-4.38, -8.75, 7.18], [-4.38, -8.75, 10.34], [-2.19, -6.56, 10.42], [-10.94, -6.57, 13.45], [-4.38, -8.76, 13.56], [-4.44, -8.8, 16.77], [-2.19, -6.49, 16.49], [-2.19, -2.18, 7.43], [-4.38, -4.37, 7.18], [-4.38, -4.37, 10.34], [-2.19, -2.18, 10.42], [-2.19, -2.2, 13.47], [-4.38, -4.39, 13.57], [-4.41, -4.29, 16.79], [-2.2, -2.07, 16.56], [-6.57, -10.94, 7.43], [-8.76, -13.13, 7.18], [-8.76, -13.13, 10.34], [-6.57, -10.94, 10.42], [-6.57, -10.92, 13.47], [-8.78, -13.13, 13.39], [-8.77, -13.1, 16.34], [-6.58, -11.06, 16.63], [-10.95, -10.94, 7.43], [-4.38, -13.13, 7.18], [-4.38, -13.13, 10.34], [-10.95, -10.94, 10.42], [-10.93, -10.9, 13.36], [-13.12, -13.13, 13.36], [-13.12, -13.12, 16.28], [-10.94, -10.9, 16.36], [-9.44, -2.74, 31.22], [-5.12, -12.39, 30.79], [-2.15, -1.77, 30.76], [-7.93, -12.38, 30.73], [-8.0, -5.37, 29.74], [-2.1, -0.12, 29.6], [-0.65, -0.95, 28.48], [-7.93, -3.73, 28.52], [-2.18, -3.63, 28.54], [-9.4, -2.76, 27.53], [-7.96, -5.41, 27.23], [-8.01, -1.93, 26.25], [-9.4, -4.39, 26.25], [-2.03, -1.93, 26.24], [-2.09, -0.15, 25.28], [-9.41, -2.76, 24.96], [-3.49, -0.97, 23.98], [-6.48, -11.65, 23.98], [-0.71, -0.97, 23.99], [-7.93, -5.39, 22.99], [-2.11, -0.15, 22.71], [-2.12, -1.95, 21.74], [-7.98, -1.86, 21.71], [-9.32, -4.53, 21.7], [-9.51, -2.81, 20.56], [-7.94, -5.42, 20.51], [-2.02, -3.86, 19.42], [-0.63, -1.1, 19.46], [-8.05, -3.78, 19.2], [-2.11, -0.16, 18.82], [-5.07, -5.37, 31.22], [-5.12, -1.88, 30.79], [-6.53, -4.4, 30.76], [-7.93, -1.88, 30.73], [-3.62, -8.0, 29.74], [-6.48, -2.74, 29.6], [-5.03, -3.58, 28.48], [-3.55, -6.35, 28.52], [-6.55, -6.26, 28.54], [-5.02, -5.39, 27.53], [-3.58, -8.03, 27.23], [-3.63, -4.56, 26.25], [-5.02, -7.02, 26.25], [-6.41, -4.56, 26.24], [-6.47, -2.78, 25.28], [-5.03, -5.39, 24.96], [-7.87, -3.6, 23.98], [-6.48, -1.14, 23.98], [-5.09, -3.59, 23.99], [-3.53, -8.02, 23.0], [-6.51, -2.76, 22.7], [-6.51, -4.5, 21.64], [-3.6, -4.42, 21.73], [-4.93, -7.19, 21.73], [-4.98, -5.43, 20.72], [-3.46, -8.1, 20.46], [-6.4, -6.26, 19.68], [-4.91, -3.83, 19.19], [-3.71, -6.33, 19.53], [-6.46, -2.8, 19.0], [-5.07, -10.62, 31.22], [-5.12, -7.14, 30.79], [-6.53, -9.66, 30.76], [-7.93, -7.13, 30.73], [-8.0, -0.12, 29.74], [-6.48, -8.0, 29.6], [-5.03, -8.83, 28.48], [-12.31, -11.61, 28.52], [-6.55, -11.51, 28.54], [-5.02, -10.64, 27.53], [-7.96, -0.15, 27.23], [-3.63, -9.82, 26.25], [-5.02, -12.27, 26.25], [-6.41, -9.82, 26.24], [-6.47, -8.03, 25.28], [-5.03, -10.64, 24.96], [-7.87, -8.85, 23.98], [-6.48, -6.4, 23.98], [-5.09, -8.85, 23.99], [-7.93, -0.15, 23.01], [-6.51, -8.02, 22.7], [-6.51, -9.73, 21.6], [-3.59, -9.71, 21.72], [-4.93, -12.38, 21.76], [-5.0, -10.68, 20.65], [-7.97, -0.21, 20.53], [-6.41, -11.62, 19.64], [-4.87, -9.02, 19.16], [-12.42, -11.61, 19.47], [-6.45, -8.01, 19.05], [-9.44, -8.0, 31.22], [-9.49, -4.51, 30.79], [-10.91, -7.03, 30.76], [-3.55, -4.5, 30.73], [-8.0, -10.63, 29.74], [-2.1, -5.37, 29.6], [-9.41, -6.2, 28.48], [-7.93, -8.98, 28.52], [-10.93, -8.89, 28.54], [-9.4, -8.01, 27.53], [-7.96, -10.66, 27.23], [-8.01, -7.19, 26.25], [-9.4, -9.64, 26.25], [-10.79, -7.19, 26.24], [-2.09, -5.4, 25.28], [-9.41, -8.02, 24.96], [-3.49, -6.22, 23.98], [-2.1, -3.77, 23.98], [-9.47, -6.22, 23.99], [-7.91, -10.65, 22.97], [-2.1, -5.4, 22.72], [-10.87, -7.2, 21.77], [-7.99, -7.08, 21.73], [-9.33, -9.81, 21.68], [-9.49, -8.1, 20.63], [-7.93, -10.7, 20.46], [-10.76, -9.02, 19.37], [-9.27, -6.47, 19.49], [-8.06, -8.98, 19.23], [-2.09, -5.67, 19.02], [-5.07, -0.11, 31.22], [-9.49, -9.77, 30.79], [-10.91, -12.28, 30.76], [-3.55, -9.76, 30.73], [-3.62, -2.75, 29.74], [-10.86, -10.62, 29.6], [-9.41, -11.46, 28.48], [-3.55, -1.1, 28.52], [-6.55, -1.01, 28.54], [-5.02, -0.13, 27.53], [-3.58, -2.78, 27.23], [-8.01, -12.44, 26.25], [-5.02, -1.76, 26.25], [-10.79, -12.44, 26.24], [-10.85, -10.66, 25.28], [-5.03, -0.13, 24.96], [-12.25, -11.48, 23.98], [-10.86, -9.03, 23.98], [-9.47, -11.48, 23.99], [-3.53, -2.76, 22.98], [-10.86, -10.68, 22.71], [-10.88, -12.47, 21.72], [-8.01, -12.33, 21.76], [-4.93, -1.97, 21.68], [-4.98, -0.21, 20.71], [-3.44, -2.82, 20.42], [-6.42, -1.05, 19.59], [-9.35, -11.74, 19.44], [-3.63, -1.01, 19.49], [-10.86, -10.82, 18.97]], "relaxed_positions_A": [[-6.57, -6.56, 7.43], [-8.76, -8.75, 7.18], [-8.76, -8.75, 10.34], [-6.57, -6.56, 10.42], [-6.56, -6.59, 13.51], [-8.75, -8.75, 13.57], [-8.72, -8.78, 16.79], [-6.56, -6.58, 16.65], [-6.57, -2.18, 7.43], [-8.76, -4.37, 7.18], [-8.76, -4.37, 10.34], [-6.57, -2.18, 10.42], [-6.55, -2.22, 13.41], [-8.75, -4.38, 13.53], [-8.74, -4.3, 16.63], [-6.56, -2.15, 16.46], [-2.19, -6.56, 7.43], [-4.38, -8.75, 7.18], [-4.38, -8.75, 10.34], [-2.19, -6.56, 10.42], [-10.94, -6.55, 13.47], [-4.38, -8.75, 13.54], [-4.42, -8.81, 16.71], [-2.19, -6.54, 16.53], [-2.19, -2.18, 7.43], [-4.38, -4.37, 7.18], [-4.38, -4.37, 10.34], [-2.19, -2.18, 10.42], [-2.19, -2.19, 13.48], [-4.38, -4.38, 13.56], [-4.39, -4.31, 16.72], [-2.18, -2.09, 16.61], [-6.57, -10.94, 7.43], [-8.76, -13.13, 7.18], [-8.76, -13.13, 10.34], [-6.57, -10.94, 10.42], [-6.57, -10.94, 13.49], [-8.77, -13.13, 13.42], [-8.78, -13.13, 16.42], [-6.56, -11.08, 16.68], [-10.95, -10.94, 7.43], [-4.38, -13.13, 7.18], [-4.38, -13.13, 10.34], [-10.95, -10.94, 10.42], [-10.94, -10.9, 13.4], [-13.12, -13.13, 13.39], [-13.09, -13.12, 16.33], [-10.93, -10.92, 16.41], [-9.47, -2.73, 31.26], [-5.14, -12.38, 30.83], [-2.17, -1.76, 30.8], [-7.95, -12.37, 30.77], [-8.02, -5.36, 29.79], [-2.12, -0.1, 29.64], [-0.67, -0.94, 28.53], [-7.95, -3.72, 28.56], [-2.2, -3.62, 28.58], [-9.42, -2.75, 27.57], [-7.98, -5.4, 27.27], [-8.03, -1.92, 26.29], [-9.42, -4.38, 26.29], [-2.05, -1.92, 26.28], [-2.11, -0.14, 25.32], [-9.43, -2.75, 25.0], [-3.51, -0.96, 24.02], [-6.5, -11.64, 24.03], [-0.73, -0.95, 24.03], [-7.94, -5.38, 23.06], [-2.13, -0.13, 22.75], [-2.19, -1.94, 21.78], [-8.0, -1.83, 21.76], [-9.35, -4.52, 21.76], [-9.53, -2.76, 20.61], [-7.95, -5.39, 20.57], [-2.06, -3.82, 19.52], [-0.59, -1.07, 19.51], [-8.07, -3.72, 19.36], [-2.1, -0.14, 18.85], [-5.09, -5.36, 31.26], [-5.14, -1.87, 30.83], [-6.55, -4.39, 30.8], [-7.95, -1.86, 30.77], [-3.64, -7.99, 29.79], [-6.5, -2.73, 29.64], [-5.05, -3.56, 28.53], [-3.57, -6.34, 28.56], [-6.58, -6.25, 28.58], [-5.04, -5.37, 27.57], [-3.6, -8.02, 27.27], [-3.66, -4.55, 26.29], [-5.04, -7.01, 26.29], [-6.43, -4.55, 26.28], [-6.49, -2.76, 25.32], [-5.06, -5.38, 25.0], [-7.89, -3.59, 24.02], [-6.5, -1.13, 24.03], [-5.11, -3.58, 24.03], [-3.56, -8.01, 23.07], [-6.54, -2.75, 22.74], [-6.53, -4.5, 21.72], [-3.6, -4.38, 21.75], [-4.96, -7.19, 21.78], [-4.99, -5.43, 20.77], [-3.52, -8.05, 20.5], [-6.43, -6.27, 19.75], [-4.93, -3.77, 19.29], [-3.72, -6.29, 19.57], [-6.5, -2.77, 19.04], [-5.09, -10.61, 31.26], [-5.14, -7.13, 30.83], [-6.55, -9.64, 30.8], [-7.95, -7.12, 30.77], [-8.02, -0.11, 29.79], [-6.5, -7.99, 29.64], [-5.05, -8.82, 28.53], [-12.33, -11.6, 28.56], [-6.58, -11.5, 28.58], [-5.04, -10.63, 27.57], [-7.98, -0.14, 27.27], [-3.66, -9.8, 26.29], [-5.04, -12.26, 26.29], [-6.43, -9.8, 26.28], [-6.49, -8.02, 25.32], [-5.06, -10.63, 25.0], [-7.89, -8.84, 24.02], [-6.5, -6.39, 24.03], [-5.11, -8.84, 24.03], [-7.95, -0.13, 23.08], [-6.54, -8.0, 22.74], [-6.56, -9.72, 21.66], [-3.62, -9.67, 21.77], [-4.96, -12.38, 21.81], [-5.0, -10.66, 20.69], [-7.97, -0.17, 20.6], [-6.44, -11.58, 19.69], [-4.9, -8.96, 19.22], [-12.45, -11.61, 19.53], [-6.5, -8.0, 19.05], [-9.47, -7.98, 31.26], [-9.52, -4.5, 30.83], [-10.93, -7.02, 30.8], [-3.57, -4.49, 30.77], [-8.02, -10.62, 29.79], [-2.12, -5.36, 29.64], [-9.43, -6.19, 28.53], [-7.95, -8.97, 28.56], [-10.95, -8.87, 28.58], [-9.42, -8.0, 27.57], [-7.98, -10.65, 27.27], [-8.03, -7.18, 26.29], [-9.42, -9.63, 26.29], [-10.81, -7.18, 26.28], [-2.11, -5.39, 25.32], [-9.43, -8.0, 25.0], [-3.51, -6.21, 24.02], [-2.12, -3.76, 24.03], [-9.49, -6.21, 24.03], [-7.93, -10.63, 23.03], [-2.13, -5.38, 22.75], [-10.94, -7.18, 21.8], [-8.01, -7.05, 21.79], [-9.34, -9.8, 21.75], [-9.47, -8.07, 20.69], [-7.97, -10.66, 20.49], [-10.8, -8.96, 19.49], [-9.29, -6.43, 19.56], [-8.12, -8.94, 19.27], [-2.1, -5.6, 19.06], [-5.09, -0.1, 31.26], [-9.52, -9.75, 30.83], [-10.93, -12.27, 30.8], [-3.57, -9.74, 30.77], [-3.64, -2.74, 29.79], [-10.88, -10.61, 29.64], [-9.43, -11.45, 28.53], [-3.57, -1.09, 28.56], [-6.58, -0.99, 28.58], [-5.04, -0.12, 27.57], [-3.6, -2.77, 27.27], [-8.03, -12.43, 26.29], [-5.04, -1.75, 26.29], [-10.81, -12.43, 26.28], [-10.87, -10.64, 25.32], [-5.06, -0.12, 25.0], [-12.27, -11.47, 24.02], [-10.88, -9.01, 24.03], [-9.49, -11.46, 24.03], [-3.57, -2.76, 23.05], [-10.89, -10.66, 22.75], [-10.93, -12.45, 21.78], [-8.01, -12.29, 21.8], [-4.96, -1.97, 21.74], [-4.98, -0.22, 20.77], [-3.5, -2.72, 20.41], [-6.45, -1.02, 19.66], [-9.39, -11.67, 19.55], [-3.69, -0.91, 19.47], [-10.9, -10.76, 19.04]], "largest_force_eV_per_A": 0.068}, "notes_on_the_results": {"warnings": ["YSb has few states at its Fermi level, which its faces, strain or doping can therefore move, and it's calculated without spin–orbit coupling.", "Alone, the slab of Ti₂O₃ has rearranged, moving an atom of Ti by 1.7 Å. Its bare levels are that slab's, and the work is measured against it."]}, "run_times": ["structure search with the learned potential PET-MAD and D3 (198 atoms): 568 s on 16 vCPUs (AMD EPYC).", "r²SCAN+rVV10 relaxation of a slab in our DFT code, 3 runs (48 to 198 atoms): 61 to 1,251 s each on 16 vCPUs (AMD EPYC).", "r²SCAN+rVV10 single point of a slab in our DFT code, 2 runs (150 to 198 atoms): 166 to 591 s each on 60 vCPUs (AMD EPYC).", "r²SCAN+rVV10 single point of a slab in our DFT code (48 atoms): 63 s on 16 vCPUs (AMD EPYC)."]}